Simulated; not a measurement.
{"formula": "BaSrIn4", "space_group": "P-6m2", "property": "electric field gradients and quadrupole couplings", "method": {"name": "r²SCAN", "program": "dft", "known_error": "In our tests on 74 crystals, 83 quadrupole couplings of various elements lay typically 10% from the measured ones, and within 25% four times in five, though small ones can be far off."}, "notes": ["The gradients are for atoms at rest. Vzz is the tensor's principal value of largest size. A coupling is the size of eQVzz/h, for the isotope's tabulated quadrupole moment Q (Stone, IAEA, INDC(NDS)-0833, 2021). A site's number counts its element's sites in the structure's order.", "Spin–orbit coupling is left out, which can move the gradients at and beside In. In our tests it moved some heavy elements' by next to nothing, and Bi's in Bi₂Se₃ by over half."], "caution": "Some of these results are doubtful; see the notes after them.", "structure": {"cell": {"a": 5.115, "c": 8.347}, "sites": [["Ba", "1a", 0, 0, 0], ["Sr", "1b", 0, 0, 0.5], ["In", "2h", "1/3", "2/3", 0.2146], ["In", "2i", "2/3", "1/3", 0.3047]], "relaxed_in": "r²SCAN", "starting_structure": "a calculated one from the Open Quantum Materials Database"}, "values": {"sites": {"Ba": {"Vzz_1e21_V_per_m2": 2.32, "asymmetry": 0.0, "isotope": "137Ba", "quadrupole_coupling_size_MHz": 13.2, "highest_NQR_line_MHz": 6.62}, "Sr": {"Vzz_1e21_V_per_m2": 0.59, "asymmetry": 0.0, "isotope": "87Sr", "quadrupole_coupling_size_MHz": 4.38, "highest_NQR_line_MHz": 0.729}, "In1": {"Vzz_1e21_V_per_m2": 6.83, "asymmetry": 0.0, "Vzz_axis": "along c", "isotope": "115In", "quadrupole_coupling_size_MHz": 127, "highest_NQR_line_MHz": 21.2}, "In2": {"Vzz_1e21_V_per_m2": 3.93, "asymmetry": 0.0, "Vzz_axis": "along c (towards a neighbouring In)", "isotope": "115In", "quadrupole_coupling_size_MHz": 73.4, "highest_NQR_line_MHz": 12.2}}}, "ground_state": {"method": "r²SCAN", "program": "dft", "energy_above_hull_meV_per_atom": 9, "magnetic_order": "none"}, "notes_on_the_results": {"notes": ["By Löwdin's projections, In1's p orbital along the axis of Vzz holds 0.64 electrons, and the two across it 0.71 each on average; In2's p orbital along the axis of Vzz holds 0.68 electrons, and the two across it 0.74 each on average. These counts move charge from anions to cations, so they compare only between sites with like neighbours, and to about 0.03 electron. In our tests an imbalance of under 0.2 electron followed the gradient poorly.", "At Ba and Sr, a coarser mesh of k-points may change the gradient by up to a quarter, or by 0.04 × 10²¹ V/m² where it is small."]}, "run_times": {"this_property": ["r²SCAN single point with electric field gradients (6 atoms, 2,560 k-points): 14 s on 16 vCPUs (AMD EPYC).", "r²SCAN single point with electric field gradients (6 atoms, 1,176 k-points): 22 s on 4 vCPUs (AMD EPYC).", "r²SCAN single point (6 atoms, 600 k-points): 21 s on 4 vCPUs (AMD EPYC).", "Together these used 6.6 vCPU-minutes."]}}